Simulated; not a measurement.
{"series": "Knocking P, kicked with any ligands of its own, off InP, along the normal", "what_changes": "the face and its ending, and with them the slab", "about": "These values are gathered from the members' own records, and the series may have further members that aren't given here. A pair of members is compared in the methods that have both. The methods disagree on it if two put it in opposite orders, each by more than any stated margin, and it's otherwise too close to tell if one is within that margin. Signs are counted likewise. A percentage is null where the mean size is within the margin. Agreement between methods doesn't show that they're right.", "quantities": [{"quantity": "the least kick that takes it off, in eV", "methods_and_checks": ["Molecular dynamics in r²SCAN in VASP, on few k-points, with each threshold found to within 3%. Where surfaces are compared, each has one site, chosen for its few bonds to the host, and beside a foreign atom if any is. It needn't be the easiest site. A group's atoms all get the same velocity, and the threshold for a recoil of just one of them could be quite different. A sample was searched again in other functionals. Three thresholds in r²SCAN were checked against electron-beam damage. A threshold's largest part is the energy to free an atom, which was checked by 24 elements' cohesive energies, without zero-point or spin–orbit terms. In r²SCAN those are a mean of 0.36 eV (6%) off, and the differences between elements 0.51 eV (25%), of which 94% have the right sign. The three thresholds meet the marks that were set beforehand, and those differences miss theirs, of 20%. Neither check has a surface of this sort, so it's unchecked."], "members": [{"member": "InP(100)-(2×2), ending in P dimers with one H each: PH from atom 64, with 3 bonds to In and P", "note": "Its own record lists doubts.", "r²SCAN": 6.63}, {"member": "bare InP(110): P from atom 54, with 3 bonds to In", "r²SCAN": 6.45}]}, {"quantity": "the frozen removal energy, in eV", "methods_and_checks": ["In VASP, on few k-points. The energy to take the kicked atoms far away with every atom frozen, theirs and the slab's, as single points on the r²SCAN structure. The slab and the free atoms are each neutral, and each the lowest that a few starting spins led to. The other methods start from r²SCAN's electronic states, and only rVV10 has long-range dispersion. Nothing relaxes, so it's more than a desorption energy. It can't be measured."], "members": [{"member": "InP(100)-(2×2), ending in P dimers with one H each: PH from atom 64, with 3 bonds to In and P", "note": "Its own record lists doubts.", "r²SCAN": 4.92, "r²SCAN+rVV10": 5.09, "PBEsol": 5.21, "RPBE": 4.26, "HSE06": 5.01}, {"member": "bare InP(110): P from atom 54, with 3 bonds to In", "r²SCAN": 5.42, "r²SCAN+rVV10": 5.57, "PBEsol": 5.66, "RPBE": 4.83, "HSE06": 5.44}], "agreement": {"margin": 0.1, "all methods": {"on_each_member's_sign": {"agree": 2, "disagree": 0}, "on_each_pair's_order": {"agree": 1, "disagree": 0}}, "r²SCAN+rVV10 against r²SCAN": {"on_each_member's_sign": {"agree": 2, "disagree": 0}, "on_each_pair's_order": {"agree": 1, "disagree": 0}, "mean_difference": 0.16, "mean_absolute_difference_as_percent_of_the_mean_size": 3.1, "mean_absolute_difference_in_changes_between_members_as_percent_of_their_mean_size": 4.0}, "PBEsol against r²SCAN": {"on_each_member's_sign": {"agree": 2, "disagree": 0}, "on_each_pair's_order": {"agree": 1, "disagree": 0}, "mean_difference": 0.265, "mean_absolute_difference_as_percent_of_the_mean_size": 5.1, "mean_absolute_difference_in_changes_between_members_as_percent_of_their_mean_size": 10.0}, "RPBE against r²SCAN": {"on_each_member's_sign": {"agree": 2, "disagree": 0}, "on_each_pair's_order": {"agree": 1, "disagree": 0}, "mean_difference": -0.625, "mean_absolute_difference_as_percent_of_the_mean_size": 12.1, "mean_absolute_difference_in_changes_between_members_as_percent_of_their_mean_size": 14.0}, "HSE06 against r²SCAN": {"on_each_member's_sign": {"agree": 2, "disagree": 0}, "on_each_pair's_order": {"agree": 1, "disagree": 0}, "mean_difference": 0.055, "mean_absolute_difference_as_percent_of_the_mean_size": 1.1, "mean_absolute_difference_in_changes_between_members_as_percent_of_their_mean_size": 14.0}}}]}